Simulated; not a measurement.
{"formula": "Rb2U2SnTe6", "space_group": "C2/m", "property": "Mössbauer parameters", "of": {"nucleus": "119Sn"}, "method": {"name": "r²SCAN+rVV10", "program": "dft", "known_error": "In our tests its isomer shifts missed 27 measured ones by 0.12 mm/s on average, and its splittings were typically a quarter off, and too large for tin(II)."}, "notes": ["The parameters are for atoms at rest. Velocities are for the γ ray of 23.87 keV. The splitting has the sign of eQVzz, for the excited level's tabulated quadrupole moment Q of −132 mb (Stone, IAEA, INDC(NDS)-0833, 2021).", "The hyperfine field rests on the calculated magnetic order, leaves out its orbital and dipolar parts, and isn't given as a value. At Sb in Pd₂MnSb it was 15% too large (Phys. Rev. C 13, OSTI 7362589).", "The isomer shift is against CaSnO₃ or SnO₂, from the density at the nucleus by a straight line that is fitted to the measured shifts of 27 sites. How well it ranks similar crystals hasn't been tested.", "Spin–orbit coupling is left out, which can move the gradients at and beside U, Sn and Te. In our tests it moved some heavy elements' by next to nothing, and Bi's in Bi₂Se₃ by over half.", "The gradients are those of the magnetic state, whose order, uneven filling of the orbitals or slight distortion can give a site a gradient or an asymmetry that the structure's symmetry forbids.", "The remaining notes are on the crystal's structure and ground state.", "A partly filled 5f shell has several states in r²SCAN, and a calculation can end in one that is up to 0.1 eV per atom above the lowest, with another gap and another ranking of the magnetic orders.", "The ground state's moments on uranium are the spins alone, without the orbital moments that spin–orbit coupling brings. The real moments on uranium, and their order, may be quite different, or they may vanish.", "r²SCAN+rVV10 can choose the wrong magnetic order, or give one to a crystal that really has none."], "caution": "The crystal's structure or ground state is in some doubt; see the notes after the results.", "structure": {"cell": {"a": 7.754, "b": 13.522, "c": 8.876, "beta": 106.3}, "sites": [["Rb", "4g", 0, 0.1619, 0], ["U", "4h", 0, 0.3326, 0.5], ["Sn", "2c", 0, 0, 0.5], ["Te", "4i", 0.2836, 0, 0.2977], ["Te", "8j", 0.2379, 0.1707, 0.7002]], "relaxed_in": "r²SCAN+rVV10", "starting_structure": "a calculated one from the Alexandria database"}, "values": {"sites": {"Sn": {"isomer_shift_mm_per_s": 3.68, "quadrupole_splitting_mm_per_s": 0.27, "Vzz_1e21_V_per_m2": -3.21, "asymmetry": 0.14, "Vzz_axis": "at 61° to its shortest bond (to Te)", "contact_hyperfine_field_T": null}}}, "ground_state": {"method": "r²SCAN+rVV10", "program": "dft", "energy_above_hull_meV_per_atom": 25, "magnetic_order": "antiferromagnetic"}, "notes_on_the_results": {"notes": ["At Sn the calculation gives a contact hyperfine field of zero.", "By Löwdin's projections, Sn's valence shell holds 1.91 s and 1.85 p electrons, of which the p orbital along the axis of Vzz holds 0.65 electrons, and the two across it 0.60 each on average. These counts move charge from anions to cations, so they compare only between sites with like neighbours, and to about 0.03 electron. In our tests an imbalance of under 0.2 electron followed the gradient poorly. In a few test crystals an s electron was worth about +3.6 mm/s of shift, and a p electron −0.4.", "The remaining notes are on the crystal's structure and ground state.", "The ground state's band edges weren't searched for again with spin–orbit coupling, so its gap with that may be too wide.", "In r²SCAN+rVV10, a gap as narrow as this crystal's is often half the real one, or less."]}, "run_times": {"this_property": ["r²SCAN+rVV10 single point with electric field gradients (22 atoms, 72 k-points, spin-polarised): 3.0 min on 16 vCPUs (Intel Xeon).", "r²SCAN+rVV10 single point (22 atoms, 72 k-points, spin-polarised): 3.2 min on 16 vCPUs (Intel Xeon).", "Together these used 99 vCPU-minutes."]}}